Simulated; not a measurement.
{"formula": "BaCaAgBi", "space_group": "F-43m", "property": "Bader charges", "method": {"name": "r²SCAN+rVV10, with Bader's analysis of the density", "program": "our DFT code", "known_error": "In our tests on over 100 crystals, our DFT code's and VASP's mean charges of an element differed by 0.01 e in the median, and by about 0.3 e at most, in perchlorates, where our DFT code's match a calculation with all the electrons."}, "notes": ["A Bader charge is not an oxidation state: in a salt it's usually smaller, and in an alloy it also counts how the atoms share the space.", "Our own script averages the atoms' charges, and gives any maximum of the density on a bond between two like atoms of a non-metal or metalloid to those atoms.", "The values leave out spin–orbit coupling.", "The remaining notes are on the crystal's structure and ground state.", "The ground state's two gaps alone don't show whether spin–orbit coupling has inverted the bands."], "caution": "The crystal's structure or ground state is in some doubt; see the notes after the results.", "structure": {"cell": {"a": 8.002}, "sites": [["Ba", "4a", 0, 0, 0], ["Ca", "4b", 0.5, 0.5, 0.5], ["Ag", "4c", 0.25, 0.25, 0.25], ["Bi", "4d", 0.75, 0.75, 0.75]], "relaxed_in": "r²SCAN+rVV10", "starting_structure": "a calculated one from the Alexandria database"}, "values": {"mean_charges_e": {"Ba": 1.18, "Ca": 1.38, "Ag": -0.94, "Bi": -1.62}, "mean_basin_volumes_Å3": {"Ba": 27.7, "Ca": 16.9, "Ag": 35.5, "Bi": 48.1}}, "ground_state": {"method": "r²SCAN+rVV10", "program": "our DFT code", "energy_above_hull_meV_per_atom": 130, "magnetic_order": "none"}, "notes_on_the_results": {"notes": ["The remaining notes are on the crystal's structure and ground state.", "In r²SCAN+rVV10, a gap as narrow as this crystal's is often half the real one, or less."]}, "run_times": {"this_property": ["Our DFT code, r²SCAN+rVV10 single point with Bader charges (4 atoms, 7×7×7 k-mesh): 8 s on 4 vCPUs (AMD EPYC)."]}}